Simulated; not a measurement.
{"formula": "Ca2IrN2", "space_group": "I4/mmm", "property": "optical response and colour of a metal", "method": {"name": "r²SCAN", "program": "dft", "known_error": "In our tests on 21 metals, its reflectance near 633 nm missed the measured one by 4 percentage points in the median, but by 19 to 28 in copper, TiN and AuAl₂, and in an earlier test by 38 in VN."}, "notes": ["The spectrum is that of independent particles, without local fields or spin–orbit coupling. The free electrons' damping isn't calculated, but taken as 0.1 eV. The transitions between bands are smeared by 0.1 eV, and their lifetimes, which would smooth peaks and dips, are left out.", "A reflectance is a flat surface's at normal incidence, and the colour is that of its mirror reflection in daylight. They and ε are means over polarisations. The film is free-standing and has that mean ε, and the sunlight is AM1.5G. The sphere is far smaller than the wavelength, and a value for a range is a mean over photon energy.", "These are the figures of the magnetic order that is given, and can change much with that order. The plasma energy and colour can be far off if the moments are false.", "The lowest plasmon is taken as the first energy at which ε₁ rises through zero with an ε₂ under 2, or under 5 if that zero is sharp. The strongest peak of energy loss can lie far higher."], "caution": "The crystal's structure or ground state is in some doubt; see the notes after the results.", "structure": {"cell": {"a": 3.639, "c": 12.132}, "sites": [["Ca", "4e", 0, 0, 0.3521], ["Ir", "2a", 0, 0, 0], ["N", "4e", 0, 0, 0.1524]], "relaxed_in": "r²SCAN", "starting_structure": "a calculated one, made by putting other elements into a structure from the Materials Project or the Crystallography Open Database and relaxing it with the learned potential PET-OMat"}, "values": {"unscreened_plasma_energy_of_free_electrons_eV": 1.94, "least_unscreened_plasma_energy_over_polarisations_eV": 1.75, "polarisation_of_plasmon_and_onset": "along c", "lowest_plasmon_eV": 1.42, "interband_onset_eV": null, "width_of_clear_window_above_plasmon_eV": 0.0, "reflectance_percent": {"450 nm": 45, "550 nm": 42, "633 nm": 38, "650 nm": 37}, "permittivity_at_633_nm": {"ε1": 10, "ε2": 11}, "interband_ε2": {"0.5 eV": 31, "0.75 eV": 12, "1 eV": 7.9, "1.25 eV": 4.8, "1.5 eV": 4.1, "2 eV": 11, "3 eV": 8.3, "5 eV": 3.2}, "colour_CIELAB": {"L*": 71, "a*": -3, "b*": -3, "C*": 4}, "sunlight_absorbed_by_an_opaque_piece_percent": 60, "daylight_through_a_10_nm_film_percent": 35, "width_of_hyperbolic_range_eV": 0.27, "absorption_of_a_small_sphere_in_water_um2_per_um3": {"400 to 700 nm": 19, "700 to 1350 nm": 8.1}, "mean_interband_ε2_from_800_to_2500_nm": 9.3}, "ground_state": {"method": "r²SCAN", "program": "dft", "energy_above_hull_meV_per_atom": 2, "magnetic_order": "antiferromagnetic"}, "notes_on_the_results": {"notes": ["The free electrons' plasma energy is 1.94 eV (1.7 across c and 2.3 along c). The plasmon is given for light polarised along c, where the crystal conducts best. That polarisation's ε₁ first rises through zero at 0.17 eV, but with an ε₂ of 147 that is too damped to count as a plasmon. The lowest zero that is sharp, or has little loss, is the plasmon at 1.42 eV. By axis, the lowest plasmons are: none under 8 eV (a zero at 0.56 eV is too damped) across c and 1.42 eV (a zero at 0.17 eV is too damped) along c.", "Up to 8 eV, the mean ε₂ of the transitions between bands has a local peak of 12 at 2.2 eV. For light polarised along c, the ε₂ of the transitions between bands is already over 1 at 0.3 eV, the lowest energy that is looked at, so no onset is given. It is over 1 at the plasmon, so no clear window, in which it would stay under 1, opens there.", "At 633 nm, by axis, ε is 11 + 16i across c and 8.8 + 2.0i along c. Depending on the polarisation, it reflects 45% across c and 25% along c, a contrast of 19 points by the unrounded values.", "Between 0.5 and 5 eV, a small sphere of it in water absorbs with its most prominent peak at 1.30 eV, where its cross-section for each volume is 26 μm² per μm³ and ε is −3.4 + 2.1i for the polarisation that absorbs most. By 5 eV that cross-section has risen further, to 67. The sphere's plasmon needs ε₁ near −3.5 and a small ε₂.", "From 0.80 eV to 1.07 eV the crystal is hyperbolic: ε₁ is negative for one polarisation and positive for another, and in both larger in size than ε₂. The loss matters least at 0.92 eV, where ε is 8.2 + 6.6i across c and −20 + 14i along c. Its lower end is set by the positive ε₁, and just beyond it ε is 6.4 + 6.5i across c. Its upper end is set by the positive ε₁, and just beyond it ε is 7.7 + 7.9i across c. The next widest such range is from 1.13 to 1.35 eV.", "The remaining notes are on the crystal's structure and ground state.", "DFT often gives a metal weak moments that the real one lacks, so this one's may not be real."]}, "run_times": {"this_property": ["r²SCAN single point with independent-particle optics (10 atoms, 600 k-points, 79 empty bands, spin-polarised): 11 min on 16 vCPUs (AMD EPYC)."]}}